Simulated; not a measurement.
{"formula": "Co2MnSi", "space_group": "Fm-3m", "property": "relaxed structure and ground state", "method": {"name": "RPBE", "program": "dft", "in_general": "The crystal is relaxed with density functional theory in a plane-wave PAW code, using RPBE, a GGA functional, with spin. DFT starts from a learned potential's guess (PET-MAD or PET-OMat) where that lies near the starting structure, and from the starting structure too where the guess goes far. A few collinear magnetic orders are tried wherever a moment survives, and the relaxation keeps the starting symmetry unless such an order lowers it. All this is at 0 K, for perfectly ordered crystals, without zero-point energy, spin–orbit coupling, a Hubbard U or long-range dispersion forces."}, "values": {"volume_Å3_per_atom": 11.4, "density_g_per_cm3": 7.32, "formation_energy_eV_per_atom": -0.43, "band_gap_eV": 0.0, "magnetic_order": "ferromagnetic", "net_spin_moment_μB_per_formula_unit": 5.0, "largest_atomic_spin_moment_μB": 2.95}, "structure": {"cell": {"a": 5.671}, "sites": [["Co", "8c", 0.25, 0.25, 0.25], ["Mn", "4a", 0, 0, 0], ["Si", "4b", 0.5, 0.5, 0.5]], "relaxed_in": "RPBE", "starting_structure": "a calculated one from the Materials Project", "before_relaxation": {"space_group": "Fm-3m", "cell": {"a": 5.585}, "sites": [["Co", "8c", 0.25, 0.25, 0.25], ["Mn", "4a", 0, 0, 0], ["Si", "4b", 0.5, 0.5, 0.5]]}}, "notes_on_the_results": {"notes": ["Relaxed Co₂MnSi: space group Fm-3m, 4 atoms in the primitive cell, 11.40 Å³ per atom, 7.32 g/cm³", "Neighbours: Co has 4 Mn at 2.46 Å, 4 Si at 2.46 Å and 6 Co at 2.84 Å. Mn has 8 Co at 2.46 Å and 6 Si at 2.84 Å. Si has 8 Co at 2.46 Å and 6 Mn at 2.84 Å.", "Formation energy: −0.430 eV per atom, from ferromagnetic hcp Co (space group P6_3/mmc), α-Mn (space group I-43m, taken as ferrimagnetic, unlike the real metal) and Si (space group Fd-3m).", "Magnetism: ferromagnetic, with a net moment of 5.00 μB per formula unit (μ₀M = 1.278 T). The moments within atomic spheres, whose radii are about 0.4 of each atom's shortest bond and so grow with it, are Co 1.06, Mn 2.95, Si −0.05 μB.", "This is the lowest state found from nine collinear starts. On the structure relaxed from parallel spins, rougher runs with fewer k-points give the states these energies in meV per Co or Mn atom, by the share of pairs that are opposed: parallel, 0; 1/4 of Co–Mn at 2.46 Å and 1/3 of Co–Co at 2.84 Å, +116; 1/4 of Co–Mn at 2.46 Å and half of Co–Co at 2.84 Å (0.8 μB on Co), +144. With each relaxed and with the full k-points, the best other state of this shape lies 142 meV per Co or Mn atom higher. One opposed order ends in a cell of another shape, which differs from this one by a strain of up to 13%, and lies 119 meV per Co or Mn atom above this state. That isn't a coupling of the spins, and isn't counted as one. An order that turns over less often, as with two layers up and two down, or unevenly, as with one spin in four, lies closer to parallel spins, at +116 meV per Co or Mn atom in the rougher runs, but isn't counted as the best other state. The list leaves out further states, from +148 up.", "Band gap (RPBE): none, so it is a metal. The density of states at the Fermi level, averaged over about 0.1 eV, is 0.32 per eV per atom. Its spin polarisation is 100%, in favour of the majority spin. It is a half-metal: the minority spin has a gap of 0.86 eV, with the Fermi level 0.28 eV above the gap's lower edge."]}, "run_times": {"this_calculation": ["RPBE single point, 9 runs: from 4 s (4 atoms, 9×9×9 k-mesh, light settings) to 38 s (8 atoms, 864 k-points, spin-polarised) on 4 vCPUs, summing to 1.8 min.", "RPBE relaxation, 5 runs (spin-polarised): from 11 s (8 atoms, 392 k-points, 2 steps) to 1.7 min (8 atoms, 392 k-points, 12 steps) on 4 vCPUs, summing to 4.1 min.", "RPBE relaxation, 3 runs (8 atoms, spin-polarised): from 4 s (500 k-points, 6 steps) to 38 s (968 k-points, 6 steps) on 16 vCPUs, summing to 49 s.", "RPBE single point, 3 runs (spin-polarised, light settings): from 5 s (4 atoms, 9×9×9 k-mesh) to 42 s (8 atoms, 432 k-points) on 4 vCPUs, summing to 66 s.", "RPBE single point (16 atoms, 216 k-points, spin-polarised, light settings): 8 s on 16 vCPUs (AMD EPYC).", "RPBE single point with band energies, 2 runs (4 atoms, 17×17×17 k-mesh, spin-polarised): 18 s (bands at 5 k-points) and 25 s (bands at 145 k-points) on 4 vCPUs (Intel Xeon).", "Together these used 46 vCPU-minutes."]}}